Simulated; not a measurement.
{"formula": "Mn2O3", "space_group": "P-1", "property": "Bader charges", "method": {"name": "r²SCAN+U (U = 1.7 eV on Mn), with Bader's analysis of the density", "program": "our DFT code", "known_error": "In our tests on over 100 crystals, our DFT code's and VASP's mean charges of an element differed by 0.01 e in the median, and by about 0.3 e at most, in perchlorates, where our DFT code's match a calculation with all the electrons."}, "notes": ["A Bader charge is not an oxidation state: in a salt it's usually smaller, and in an alloy it also counts how the atoms share the space.", "Our own script averages the atoms' charges, and gives any maximum of the density on a bond between two like atoms of a non-metal or metalloid to those atoms.", "The remaining notes are on the crystal's structure and ground state.", "In our tests on oxides, the gap in r²SCAN with a U missed measured ones by 0.5 eV on average, and was about as often too wide as too narrow.", "r²SCAN+U can choose the wrong magnetic order, or give one to a crystal that really has none."], "caution": "The crystal's structure or ground state is in some doubt; see the notes after the results.", "values": {"mean_charges_e": {"Mn": 1.81, "O": -1.21}, "mean_basin_volumes_Å3": {"Mn": 8.3, "O": 13.4}}, "structure": {"cell": {"a": 5.111, "b": 5.231, "c": 5.085, "alpha": 108.73, "beta": 83.49, "gamma": 117.84}, "sites": [["Mn", "1a", 0, 0, 0], ["Mn", "1g", 0, 0.5, 0.5], ["Mn", "2i", 0.3426, 0.1724, 0.5222], ["O", "2i", 0.0405, 0.2228, 0.7489], ["O", "2i", 0.2746, 0.3703, 0.2866], ["O", "2i", 0.3308, 0.8822, 0.6885]], "relaxed_in": "r²SCAN+U (U = 1.7 eV on Mn)", "starting_structure": "a calculated one from the Alexandria database"}, "ground_state": {"method": "r²SCAN+U", "program": "our DFT code", "energy_above_hull_meV_per_atom": 63, "magnetic_order": "antiferromagnetic", "kind_of_order_is_decided_in_this_method": false}, "notes_on_the_results": {"notes": ["The remaining notes are on the crystal's structure and ground state.", "The crystal's relaxation moved far from the starting structure.", "The crystal lies 63 meV per atom above another structure of this formula, a measured one (COD 9007520) in space group Pbca."]}, "run_times": {"this_property": ["Our DFT code, r²SCAN+U single point with Bader charges (20 atoms, 168 k-points, spin-polarised): 1.8 min on 16 vCPUs (Intel Xeon)."]}}